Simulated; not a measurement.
{"formula": "Mg7In2Ga2", "space_group": "C2/m", "property": "orbital make-up of the electronic states", "method": {"name": "r²SCAN, with Löwdin's projections of the states", "program": "our DFT code", "known_error": "In our tests on 61 crystals, our DFT code and VASP agreed within 0.05 eV on a centre and 1 point on a share nine times in ten, but another choice of orbitals often changes a share by 10 to 60% of itself, and typically moves a centre by 0.1 eV, or by 0.3 for an early metal's d and 0.7 for a metal's p."}, "notes": ["Our DFT code projects the states on free atoms' orbitals, made orthogonal by Löwdin's method, and our own script averages over energy, so counts and shares are approximate.", "A shell's centre is the mean energy of the middle 80% of its filled states, over all its element's atoms, and its marks are the means around their 10% and 90% points. Its count includes its share of the bonds, so a formally empty shell has one too.", "Energies are from the Fermi level, and states are counted down to −17 eV. A shell may have gaps between its marks, so its centre is a mean and needn't be a level. Weight in a distant band can pull a mark far out, and the centre too.", "Densities of states are of both spins, and are converged to about 5%, except beside narrow peaks and in dips. Those at the Fermi level are averaged over about 0.1 eV, so beside a steep edge they take in its tail.", "These states are calculated without spin–orbit coupling, which would split In 5p."], "caution": "Some of these results are doubtful; see the notes after them.", "values": {"filled_shells": {"In 5s": {"electrons_per_atom": 1.5, "centre_eV": -5.44, "lower_mark_eV": -8.6, "upper_mark_eV": -1.5}, "In 5p": {"electrons_per_atom": 2.8, "centre_eV": -2.98, "lower_mark_eV": -7.0, "upper_mark_eV": -0.6}, "Ga 4s": {"electrons_per_atom": 1.6, "centre_eV": -6.09, "lower_mark_eV": -8.6, "upper_mark_eV": -1.5}, "Ga 4p": {"electrons_per_atom": 3.2, "centre_eV": -2.86, "lower_mark_eV": -5.8, "upper_mark_eV": -0.8}}, "states_at_the_fermi_level_per_eV_per_atom": 0.32, "mean_states_per_eV_per_atom_in_ranges_from_the_fermi_level": {"−1.5 to 0 eV": 0.35, "−0.3 to 0 eV": 0.32, "0 to 0.3 eV": 0.36, "0 to 1.5 eV": 0.39}, "shares_at_the_fermi_level_percent": {"In 5p": 23, "Ga 4p": 23, "In 5s": 5, "Ga 4s": 5, "the rest": 44}, "states_at_the_fermi_level_per_eV_per_atom_of_its_element": {"In 5s": 0.098, "In 5p": 0.42, "Ga 4s": 0.089, "Ga 4p": 0.4}}, "structure": {"cell": {"a": 6.968, "b": 8.524, "c": 8.458, "beta": 107.35}, "sites": [["Mg", "2a", 0, 0, 0], ["Mg", "4i", 0.1173, 0, 0.3731], ["Mg", "8j", 0.2126, 0.3117, 0.1673], ["In", "4h", 0, 0.303, 0.5], ["Ga", "4i", 0.3957, 0, 0.1851]], "relaxed_in": "r²SCAN", "starting_structure": "a calculated one from the Alexandria database"}, "ground_state": {"method": "r²SCAN", "program": "our DFT code", "energy_above_hull_meV_per_atom": 71, "magnetic_order": "none"}, "notes_on_the_results": {"notes": ["Within 1.5 eV of the Fermi level the density of states, per eV and atom and averaged over about 0.1 eV, is highest (0.45) at +1.15 eV. Within 1.5 eV of the Fermi level it is lowest (0.32) at −0.10 eV.", "The rest of the states lies in shells that aren't named, such as most elements' outer s, or in no orbital, as between the atoms. At the Fermi level it is so large that the named shells are a poor description. Most metals' empty p shells aren't projected on, so their neighbours' counts and shares take in part of that weight."]}, "run_times": {"this_property": ["Our DFT code, r²SCAN single point with density of states (11 atoms, 245 k-points, 1,352-point k-mesh for the density of states): 34 s on 16 vCPUs (AMD EPYC)."]}}